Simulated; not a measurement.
{"formula": "Cs2CrCl4", "space_group": "I4/mmm", "property": "plasma frequency and Fermi velocity", "method": {"name": "r²SCAN+U+rVV10 (U = 1 eV on Cr)", "program": "The DFT code and BoltzTraP2 26.3.1", "known_error": "In our tests on 28 metals, its plasma frequencies missed the measured ones by 13% in the median and were mostly too high, most of all in the magnets Fe and FeSn, at 1.7 and 2.6 times the measured."}, "notes": ["BoltzTraP2 interpolated the bands from 244 irreducible k-points. The sums over the Fermi surface are at 300 K, without spin–orbit coupling. The plasma frequency is Drude's, unscreened. All electrons are taken to have one mean free path λ, which isn't calculated. Correlations that make electrons heavier are left out.", "These figures depend on the U, and this method can leave a real Mott insulator metallic.", "These are the figures of the magnetic order that is given, and can change much with that order.", "The remaining notes are on the crystal's structure and ground state.", "A real form can lie above another if it is made at high pressure or temperature. DFT can also misrank two forms, as r²SCAN puts rutile above anatase, and hcp Co above bcc.", "r²SCAN+U+rVV10 can choose the wrong magnetic order, or give one to a crystal that really has none."], "caution": "Some of these results are doubtful; see the notes after them.", "values": {"plasma_frequency_eV": 1.3, "rms_fermi_velocity_1e5_m_per_s": 4.49, "resistivity_times_mean_free_path_1e-16_ohm_m2": 135, "lowest_plasma_frequency_eV": 0.1, "highest_plasma_frequency_eV": 1.59, "resistivity_times_mean_free_path_along_best_axis_1e-16_ohm_m2": 90.4, "resistivity_times_mean_free_path_along_worst_axis_1e-16_ohm_m2": null, "spin_polarisation_of_current_percent": 100}, "structure": {"cell": {"a": 5.114, "c": 16.462}, "sites": [["Cs", "4e", 0, 0, 0.3576], ["Cr", "2a", 0, 0, 0], ["Cl", "4c", 0, 0.5, 0], ["Cl", "4e", 0, 0, 0.1474]], "relaxed_in": "r²SCAN+U+rVV10 (U = 1 eV on Cr)", "starting_structure": "a calculated one from the Materials Project"}, "ground_state": {"method": "r²SCAN+U+rVV10", "program": "dft", "energy_above_hull_meV_per_atom": 15, "magnetic_order": "ferromagnetic", "kind_of_order_is_decided_in_this_method": false}, "notes_on_the_results": {"notes": ["The plasma frequency is 1.59 eV in the ab plane and 0.10 along c, with a root mean square of 1.30.", "The resistivity times λ is 90.4 × 10⁻¹⁶ Ω m² in the ab plane and 16000 along c, with a harmonic mean of 135. A product of over 999 isn't given as a value, since it is only rough, and the k-mesh's noise can make it far too low.", "The mean plasma frequency is 1.30 eV for the majority spin and 0.00 eV for the minority spin, which add in squares. In these sums the two spins have 0.10 and 0.00 states per eV and atom. With one relaxation time, the current's spin polarisation is 100%, in favour of the majority spin.", "A plasma frequency under 0.2 eV may be mostly the k-mesh's noise.", "The remaining notes are on the crystal's structure and ground state.", "The crystal lies 15 meV per atom above another structure of this formula, one built by analogy with a form of Rb₂CrCl₄, in space group Cmce.", "The magnetic order is undecided, since the lowest states are too close to rank with confidence.", "The Cr ions lie on a symmetry axis and, by a rough count from the net moment, may have their d level partly filled, and no run started from a Jahn–Teller distortion that alternates from ion to ion. So r²SCAN+U+rVV10 could have missed a gap that needs such a distortion, or an order of the orbitals or charges.", "The crystal comes out as a metal with its U, which suits insulators: a U favours moments, and an order of charges or orbitals that would open a gap can be missed."]}, "run_times": {"this_property": ["r²SCAN+U+rVV10 single point with band energies, 5 runs (7 atoms, 392 k-points, spin-polarised): from 8 s (bands at 46 k-points) to 21 s (bands at 320 k-points) on 16 vCPUs (AMD EPYC), summing to 83 s.", "BoltzTraP2, band interpolation and Boltzmann transport, 3 runs (7 atoms, 2 bands): from 2 s (46 irreducible k-points) to 3 s (244 irreducible k-points) on 4 vCPUs (Intel Xeon), summing to 7 s.", "Together these used 23 vCPU-minutes."]}}